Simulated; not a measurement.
{"material": "amorphous Si₅₁Al₄₉ oxynitride with 12% N", "family": "silicate glasses and oxynitrides", "design": {"base": "Si", "second": "Al", "second_percent": 49, "third": null, "third_percent": 0, "fourth": null, "fourth_percent": 0, "nitrogen": 12}, "nominal_atomic_percent": {"Al": 18.45, "N": 7.48, "O": 54.86, "Si": 19.2}, "method": "One cell of this glass, which learned potentials quenched from the melt and DFT then relaxed. One cell's values scatter about the glass's. Springs kept the hot anions from pairing. So fast a quench leaves more disorder than a real glass has, and the composition may really crystallise or unmix. VASP then calculated the cells in r²SCAN+rVV10 at one k-point, without spin. A learned potential proposes how the ions follow a strain or a field, and directions in which it slides are pinned. That can leave one cell's modulus a fifth too high. The moduli are Voigt's averages, an upper bound. Neighbours are counted within 1.32 times the cation's usual distance to its three nearest anions, and their means are over the cations. The mean bond length averages each kind of bond's median. The formation energy is from the elements' crystals and molecules, with no correction. The electrons' responses are plain r²SCAN's. The spectrum is of independent electrons on a finer mesh, with the empty bands raised by HSE06's shift. Tauc's line is fitted where α is 30,000 to 200,000 per cm, and no gap is given where it ends well below the cells' lowest transitions. The index is at 633 nm, from ε∞ in a finite field, with that spectrum's dispersion.", "check_against_measurements": {"summary": "Against measurements on dense films and bulk glasses of oxides and oxynitrides, this method's mean error, and its root-mean-square error in a change, were: density 1% low and 5% (45 cases); Young's modulus 18% low and 21% (29 cases); index 1% high and 3% (34 cases); dielectric constant κ 3% low and 37% (76 cases); Tauc gap 13% low and 23% (31 cases, and 1 with no value). Over amorphous materials of all sorts, they were 1% high and 2% for 50 bond lengths, and 1% high and 13% for 53 coordination numbers. No formation energy or thermal conductivity was compared.", "properties": {"density": {"bar": "met", "least_change_taken_as_resolved": "12%"}, "Young's modulus": {"bar": "missed, with an error in a change of 21% (23% among films), against a bar of 11% and 64% for predicting no change", "least_change_taken_as_resolved": "26%"}, "refractive index": {"bar": "missed, with an error in a change of 4.1% among films, against a bar of 3.5% and 19% for predicting no change", "least_change_taken_as_resolved": "7%"}, "dielectric constant κ": {"bar": "missed, with an error in a change of 37% (45% among films), against a bar of 15% and 90% for predicting no change", "least_change_taken_as_resolved": "45%"}, "Tauc gap": {"bar": "missed, with an error in a change of 23%, against a bar of 9% and 39% for predicting no change", "least_change_taken_as_resolved": "26%"}, "mean bond length": {"bar": "missed, with an error in a change of 2.7% among films, against a bar of 2% and 22% for predicting no change", "least_change_taken_as_resolved": "4%"}, "mean coordination number": {"bar": "missed, with an error in a change of 13% (15% among films), against a bar of 10% and 69% for predicting no change", "least_change_taken_as_resolved": "17%"}}}, "atoms_in_the_cell": {"Al": 19, "N": 7, "O": 56, "Si": 19}, "density_g_per_cm3": 2.922, "youngs_modulus_gpa": 134.751, "mean_coordination": 4.342, "mean_bond_length_angstrom": 1.748, "formation_energy_ev_per_atom": -2.818, "static_dielectric_constant": 6.87, "refractive_index": 1.661, "tauc_gap_ev": 5.912, "bulk_modulus_gpa": 91.839, "shear_modulus_gpa": 53.666, "electronic_dielectric_constant": 2.717, "hse06_gap_between_levels_at_gamma_ev": 4.938, "failures": [], "structure_from_the_learned_potential": {"cubic_cell_side_angstrom": 10.502, "positions_angstrom": {"Al": [[6.555, 8.725, 10.365], [4.993, 9.336, 8.221], [1.956, 8.3, 7.389], [1.952, 1.866, 1.591], [9.858, 3.489, 0.238], [3.754, 0.289, 6.206], [7.75, 3.048, 7.849], [8.478, 7.897, 1.455], [6.795, 6.787, 6.931], [3.753, 7.902, 0.733], [8.091, 5.633, 10.041], [7.199, 2.729, 10.481], [7.668, 2.681, 2.883], [0.859, 9.267, 1.515], [8.738, 0.435, 0.964], [3.123, 9.831, 2.941], [9.416, 9.264, 6.395], [1.129, 9.675, 4.751], [0.68, 7.222, 10.241]], "N": [[1.279, 2.988, 0.089], [7.74, 4.457, 3.179], [7.445, 1.373, 4.221], [3.66, 2.315, 1.854], [7.43, 1.335, 7.175], [9.384, 10.13, 8.054], [9.33, 5.102, 0.842]], "O": [[2.049, 8.179, 0.586], [9.346, 0.107, 2.622], [5.23, 6.252, 7.471], [4.702, 10.441, 2.302], [0.975, 8.651, 8.878], [10.164, 7.963, 1.086], [2.595, 6.729, 7.354], [3.972, 6.761, 5.084], [1.339, 2.519, 3.054], [5.635, 8.667, 4.202], [3.645, 4.479, 6.579], [7.905, 1.034, 9.897], [0.797, 3.269, 7.983], [9.511, 2.441, 3.836], [10.134, 0.137, 5.104], [7.125, 6.189, 5.331], [8.936, 3.523, 6.681], [10.302, 10.336, 0.178], [8.703, 7.651, 6.934], [2.045, 0.132, 1.638], [0.791, 3.617, 5.425], [5.107, 4.417, 2.05], [6.807, 9.559, 8.822], [5.783, 6.455, 3.124], [3.266, 1.93, 6.02], [7.796, 5.711, 8.128], [7.451, 7.211, 0.146], [8.415, 6.783, 2.901], [8.775, 2.368, 1.25], [8.592, 3.46, 9.403], [9.717, 6.686, 9.284], [3.759, 8.08, 2.613], [10.413, 5.577, 6.989], [1.275, 8.967, 3.207], [7.952, 9.465, 5.34], [2.85, 10.178, 4.721], [3.769, 3.825, 4.176], [6.63, 4.6, 0.062], [1.291, 0.787, 8.793], [10.443, 4.837, 3.293], [5.529, 0.231, 5.579], [3.852, 4.369, 10.26], [4.79, 8.789, 9.978], [5.994, 8.501, 6.803], [5.695, 2.886, 5.772], [3.271, 2.453, 8.774], [4.892, 1.032, 10.384], [7.628, 9.457, 1.096], [3.392, 9.323, 7.247], [4.81, 6.578, 0.561], [6.083, 2.782, 8.925], [1.546, 5.715, 10.138], [6.418, 2.069, 1.581], [2.511, 4.72, 1.944], [4.783, 0.605, 7.896], [0.714, 8.737, 6.191]], "Si": [[4.063, 3.251, 5.647], [4.697, 7.421, 3.801], [5.126, 5.032, 0.561], [7.132, 5.892, 3.781], [9.294, 6.413, 7.768], [4.74, 1.808, 8.976], [9.074, 0.835, 4.048], [9.103, 5.222, 2.466], [3.727, 3.797, 2.591], [0.337, 3.383, 3.903], [4.915, 1.301, 1.498], [10.471, 3.961, 6.765], [3.869, 6.081, 6.636], [1.678, 2.351, 8.961], [6.628, 1.537, 5.685], [6.377, 9.301, 5.437], [0.197, 10.112, 9.085], [2.315, 4.53, 0.326], [7.87, 0.273, 8.416]]}}, "structure_relaxed_by_dft": {"cubic_cell_side_angstrom": 10.506, "positions_angstrom": {"Al": [[6.553, 8.717, 10.363], [4.991, 9.346, 8.223], [1.954, 8.306, 7.395], [1.959, 1.862, 1.593], [9.868, 3.49, 0.244], [3.759, 0.288, 6.205], [7.746, 3.059, 7.861], [8.484, 7.905, 1.451], [6.8, 6.792, 6.938], [3.76, 7.912, 0.733], [8.109, 5.632, 10.04], [7.208, 2.733, 10.493], [7.681, 2.682, 2.892], [0.863, 9.27, 1.505], [8.736, 0.435, 0.962], [3.119, 9.828, 2.939], [9.422, 9.263, 6.395], [1.13, 9.679, 4.753], [0.691, 7.226, 10.242]], "N": [[1.292, 2.989, 0.088], [7.744, 4.464, 3.174], [7.443, 1.378, 4.228], [3.67, 2.303, 1.885], [7.423, 1.349, 7.185], [9.381, 10.134, 8.055], [9.352, 5.112, 0.847]], "O": [[2.055, 8.184, 0.579], [9.336, 0.105, 2.621], [5.235, 6.261, 7.491], [4.702, 10.421, 2.284], [0.968, 8.655, 8.876], [10.17, 7.971, 1.074], [2.593, 6.733, 7.377], [3.97, 6.764, 5.105], [1.325, 2.529, 3.034], [5.632, 8.665, 4.206], [3.647, 4.482, 6.595], [7.91, 1.044, 9.903], [0.791, 3.271, 7.99], [9.503, 2.441, 3.834], [10.138, 0.136, 5.105], [7.124, 6.2, 5.334], [8.935, 3.521, 6.69], [10.304, 10.348, 0.177], [8.709, 7.654, 6.932], [2.052, 0.132, 1.625], [0.793, 3.585, 5.429], [5.115, 4.41, 2.05], [6.802, 9.572, 8.831], [5.775, 6.452, 3.13], [3.259, 1.927, 6.024], [7.804, 5.716, 8.132], [7.468, 7.213, 0.135], [8.416, 6.793, 2.897], [8.786, 2.371, 1.251], [8.602, 3.471, 9.413], [9.74, 6.67, 9.282], [3.748, 8.071, 2.62], [10.418, 5.574, 6.975], [1.271, 8.985, 3.201], [7.96, 9.472, 5.341], [2.857, 10.177, 4.721], [3.763, 3.841, 4.185], [6.646, 4.603, 0.068], [1.286, 0.789, 8.787], [10.44, 4.848, 3.321], [5.531, 0.23, 5.58], [3.866, 4.368, 10.264], [4.785, 8.787, 9.972], [6.0, 8.505, 6.812], [5.686, 2.888, 5.768], [3.272, 2.459, 8.769], [4.885, 1.043, 10.386], [7.627, 9.46, 1.088], [3.394, 9.325, 7.247], [4.818, 6.585, 0.57], [6.089, 2.792, 8.933], [1.565, 5.723, 10.136], [6.425, 2.062, 1.585], [2.519, 4.717, 1.94], [4.78, 0.611, 7.895], [0.715, 8.743, 6.196]], "Si": [[4.054, 3.253, 5.655], [4.689, 7.418, 3.81], [5.14, 5.039, 0.565], [7.132, 5.895, 3.782], [9.306, 6.415, 7.764], [4.744, 1.815, 8.974], [9.067, 0.828, 4.054], [9.111, 5.23, 2.47], [3.733, 3.797, 2.599], [0.329, 3.382, 3.904], [4.922, 1.293, 1.499], [10.475, 3.955, 6.763], [3.87, 6.086, 6.657], [1.681, 2.354, 8.962], [6.629, 1.541, 5.691], [6.38, 9.301, 5.439], [0.19, 10.118, 9.084], [2.325, 4.533, 0.321], [7.87, 0.279, 8.419]]}}, "run_times": ["melt and quench on the learned potential PET-MAD-S 1.6, 6 runs (98 to 101 atoms): 3,196 to 4,171 s each on 4 vCPUs (Intel Xeon).", "r²SCAN+rVV10 relaxation in VASP, 6 runs (98 to 101 atoms): 243 to 349 s each on 16 vCPUs (AMD EPYC, Intel Xeon).", "r²SCAN response to a field in VASP, 4 runs (98 to 101 atoms): 453 to 947 s each on 16 vCPUs (AMD EPYC, Intel Xeon).", "r²SCAN+rVV10 force constants in VASP, 4 runs (98 to 101 atoms): 341 to 518 s each on 16 vCPUs (AMD EPYC, Intel Xeon).", "r²SCAN+rVV10 elastic constants in VASP, 6 runs (98 to 101 atoms): 494 to 1,054 s each on 16 vCPUs (AMD EPYC, Intel Xeon).", "HSE06 levels in VASP, 4 runs (98 to 101 atoms): 88 to 129 s each on 16 vCPUs (AMD EPYC, Intel Xeon).", "r²SCAN optical spectrum in VASP, 4 runs (98 to 101 atoms): 319 to 586 s each on 16 vCPUs (AMD EPYC, Intel Xeon)."]}